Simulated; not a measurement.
{"formula": "NiRuSi2", "space_group": "P2_1", "property": "Mössbauer parameters", "of": {"nucleus": "99Ru"}, "method": {"name": "r²SCAN", "program": "dft", "known_error": "In our tests its isomer shifts missed 11 measured ones by 0.06 mm/s on average, of a range of 1.9."}, "notes": ["The parameters are for atoms at rest. Velocities are for the γ ray of 89.4 keV. The coupling is eQVzz, for the excited level's tabulated quadrupole moment Q of +231 mb (Stone, IAEA, INDC(NDS)-0833, 2021).", "The isomer shift is against Ru metal, from the density at the nucleus by a straight line that is fitted to the measured shifts of 11 sites. Four of those are complex ions, which we calculated in salts of our own choice. We haven't compared this nucleus's calculated couplings with measured ones."], "caution": "The crystal's structure or ground state is in some doubt; see the notes after the results.", "structure": {"cell": {"a": 4.566, "b": 4.611, "c": 4.56, "beta": 89.93}, "sites": [["Ni", "2a", 0.1435, 0, 0.101], ["Ru", "2a", 0.3486, 0.7093, 0.6218], ["Si", "2a", 0.152, 0.1965, 0.5929], ["Si", "2a", 0.3296, 0.51, 0.0995]], "relaxed_in": "r²SCAN", "starting_structure": "a guess, made by putting other elements into another crystal's structure, and relaxing or resizing it with learned potentials"}, "values": {"sites": {"Ru": {"isomer_shift_mm_per_s": -0.39, "quadrupole_coupling_mm_per_s": -0.14, "Vzz_1e21_V_per_m2": -1.77, "asymmetry": 0.65, "Vzz_axis": "towards a neighbouring Si"}}}, "ground_state": {"method": "r²SCAN", "program": "dft", "energy_above_hull_meV_per_atom": 0, "magnetic_order": "none"}, "notes_on_the_results": {"notes": ["By Löwdin's projections, Ru's d orbitals hold 7.61 electrons, and dxy + dx²−y² − (dxz + dyz)/2 − dz² is −0.05, with z along the axis of Vzz. These counts move charge from anions to cations, so they compare only between sites with like neighbours, and to about 0.03 electron. A positive imbalance makes Vzz more positive, but uneven p orbitals, which aren't counted, often outweigh it.", "The remaining notes are on the crystal's structure and ground state.", "The ground state's bands, in r²SCAN, touch or overlap only slightly, and that functional can close a real gap."]}, "run_times": {"this_property": ["r²SCAN single point with electric field gradients, 2 runs (8 atoms): 27 s (1,936 k-points) and 52 s (3,888 k-points) on 16 vCPUs (AMD EPYC).", "r²SCAN single point (8 atoms, 896 k-points): 18 s on 16 vCPUs (AMD EPYC).", "Together these used 26 vCPU-minutes."]}}